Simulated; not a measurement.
{"series": "Mn–H pairs in conductors", "what_changes": "the host", "about": "These values are gathered from the members' own records, and the series may have further members that aren't given here. A pair of members is compared in the methods that have both. The methods disagree on it if two put it in opposite orders, each by more than any stated margin, and it's otherwise too close to tell if one is within that margin. Signs are counted likewise. A percentage is null where the mean size is within the margin. Agreement between methods doesn't show that they're right.", "quantities": [{"quantity": "the greatest binding energy among the forms calculated, positive where the two attract, in eV", "methods_and_checks": [{"for": ["Al, with Mn (in place of Al) and H (between the sites)"], "about": "Plane-wave PAW DFT in VASP 6.6.1, at 0 K and with no zero-point energy, in one periodic supercell of the ideal crystal. The learned potential PET-MAD proposed starts, and r²SCAN relaxed them. PBEsol and RPBE are single points on those structures, scaled to each one's own volume, and might themselves prefer others. r²SCAN is corrected to a denser k-mesh, on which the other two ran self-consistently. All three share r²SCAN's correction for elastic images. Against five measured pairs of substitutional metals in Cu and Ag, r²SCAN's mean error is 0.03 eV (29%), and it missed our mark on their differences, so close members may be out of order. It binds six measured pairs with interstitial guests in Nb and Ta 8 to 80% too weakly, which met our mark for two interstitials, and missed it for an interstitial with a substitutional guest. Compounds haven't been checked. In three tests in Al and Cu, a larger cell moved r²SCAN's values by 0.001 to 0.08 eV (2 to 60%)."}, {"for": ["Cu, with Mn (in place of Cu) and H (between the sites)", "CuAl₂, with Mn (in place of Cu) and H (between the sites)", "Ir, with Mn (in place of Ir) and H (between the sites)", "Mo, with Mn (in place of Mo) and H (between the sites)", "Ru, with Mn (in place of Ru) and H (between the sites)"], "about": "Plane-wave PAW DFT in VASP 6.6.1, at 0 K and with no zero-point energy, in one periodic supercell of the ideal crystal. The learned potential PET-MAD proposed starts, and r²SCAN relaxed them. PBEsol and RPBE are single points on those structures, scaled to each one's own volume, and might themselves prefer others. All three share r²SCAN's corrections for a denser k-mesh and for elastic images. Against five measured pairs of substitutional metals in Cu and Ag, r²SCAN's mean error is 0.03 eV (29%), and it missed our mark on their differences, so close members may be out of order. It binds six measured pairs with interstitial guests in Nb and Ta 8 to 80% too weakly, which met our mark for two interstitials, and missed it for an interstitial with a substitutional guest. Compounds haven't been checked. In three tests in Al and Cu, a larger cell moved r²SCAN's values by 0.001 to 0.08 eV (2 to 60%)."}, {"for": ["fcc-Co, with Mn (in place of Co) and H (between the sites)"], "about": "Plane-wave PAW DFT in VASP 6.6.1, at 0 K and with no zero-point energy, in one periodic supercell of the ideal crystal. The learned potential PET-MAD proposed starts, and r²SCAN relaxed them. PBEsol and RPBE are single points on those structures, scaled to each one's own volume, and might themselves prefer others. All three share r²SCAN's corrections for a denser k-mesh and for elastic images. Against five measured pairs of substitutional metals in Cu and Ag, r²SCAN's mean error is 0.03 eV (29%), and it missed our mark on their differences, so close members may be out of order. It binds six measured pairs with interstitial guests in Nb and Ta 8 to 80% too weakly, which met our mark for two interstitials, and missed it for an interstitial with a substitutional guest. Compounds haven't been checked. In three tests in Al and Cu, a larger cell moved r²SCAN's values by 0.001 to 0.08 eV (2 to 60%). r²SCAN overstates cobalt's moment, which may shift these energies. In this host it often binds close pairs with C or N far more strongly than the other two methods, by enough to change the sign."}], "members": [{"member": "Al, with Mn (in place of Al) and H (between the sites)", "note": "r²SCAN's are 1.73 Å apart. Its own record lists doubts.", "r²SCAN": 0.1, "PBEsol": 0.245, "RPBE": 0.121}, {"member": "Cu, with Mn (in place of Cu) and H (between the sites)", "note": "r²SCAN's are 1.93 Å apart.", "r²SCAN": 0.013, "PBEsol": 0.05, "RPBE": 0.044}, {"member": "CuAl₂, with Mn (in place of Cu) and H (between the sites)", "note": "r²SCAN's are 3.39 Å apart. Its own record lists doubts.", "r²SCAN": 0.029, "PBEsol": 0.327, "RPBE": 0.1}, {"member": "Ir, with Mn (in place of Ir) and H (between the sites)", "note": "r²SCAN's are 1.98 Å apart.", "r²SCAN": 0.165, "PBEsol": 0.162, "RPBE": 0.146}, {"member": "Mo, with Mn (in place of Mo) and H (between the sites)", "note": "r²SCAN's are 1.75 Å apart. Its own record lists doubts.", "r²SCAN": 0.276, "PBEsol": 0.298, "RPBE": 0.264}, {"member": "Ru, with Mn (in place of Ru) and H (between the sites)", "note": "r²SCAN's are 1.91 Å apart. Its own record lists doubts.", "r²SCAN": 0.094, "PBEsol": 0.113, "RPBE": 0.092}, {"member": "fcc-Co, with Mn (in place of Co) and H (between the sites)", "note": "r²SCAN's are 1.84 Å apart. Its own record lists doubts.", "r²SCAN": 0.095, "PBEsol": 0.064, "RPBE": 0.063}], "agreement": {"margin": 0.02, "all methods": {"on_each_member's_sign": {"agree": 6, "disagree": 0, "too_close_to_tell": 1}, "on_each_pair's_order": {"agree": 10, "disagree": 6, "too_close_to_tell": 5}}, "PBEsol against r²SCAN": {"on_each_member's_sign": {"agree": 6, "disagree": 0, "too_close_to_tell": 1}, "on_each_pair's_order": {"agree": 10, "disagree": 6, "too_close_to_tell": 5}, "mean_difference": 0.0696, "mean_absolute_difference_as_percent_of_the_mean_size": 71.9, "mean_absolute_difference_in_changes_between_members_as_percent_of_their_mean_size": 121.9}, "RPBE against r²SCAN": {"on_each_member's_sign": {"agree": 6, "disagree": 0, "too_close_to_tell": 1}, "on_each_pair's_order": {"agree": 14, "disagree": 1, "too_close_to_tell": 6}, "mean_difference": 0.00829, "mean_absolute_difference_as_percent_of_the_mean_size": 24.4, "mean_absolute_difference_in_changes_between_members_as_percent_of_their_mean_size": 41.4}}}, {"quantity": "the binding energy of the closest form calculated (r²SCAN's lowest of any within 0.15 Å of the least distance), positive where the two attract, in eV", "methods_and_checks": [{"for": ["Al, with Mn (in place of Al) and H (between the sites)"], "about": "Plane-wave PAW DFT in VASP 6.6.1, at 0 K and with no zero-point energy, in one periodic supercell of the ideal crystal. The learned potential PET-MAD proposed starts, and r²SCAN relaxed them. PBEsol and RPBE are single points on those structures, scaled to each one's own volume, and might themselves prefer others. r²SCAN is corrected to a denser k-mesh, on which the other two ran self-consistently. All three share r²SCAN's correction for elastic images. Against five measured pairs of substitutional metals in Cu and Ag, r²SCAN's mean error is 0.03 eV (29%), and it missed our mark on their differences, so close members may be out of order. It binds six measured pairs with interstitial guests in Nb and Ta 8 to 80% too weakly, which met our mark for two interstitials, and missed it for an interstitial with a substitutional guest. Compounds haven't been checked. In three tests in Al and Cu, a larger cell moved r²SCAN's values by 0.001 to 0.08 eV (2 to 60%)."}, {"for": ["Cu, with Mn (in place of Cu) and H (between the sites)", "CuAl₂, with Mn (in place of Cu) and H (between the sites)", "Ir, with Mn (in place of Ir) and H (between the sites)", "Mo, with Mn (in place of Mo) and H (between the sites)", "Ru, with Mn (in place of Ru) and H (between the sites)"], "about": "Plane-wave PAW DFT in VASP 6.6.1, at 0 K and with no zero-point energy, in one periodic supercell of the ideal crystal. The learned potential PET-MAD proposed starts, and r²SCAN relaxed them. PBEsol and RPBE are single points on those structures, scaled to each one's own volume, and might themselves prefer others. All three share r²SCAN's corrections for a denser k-mesh and for elastic images. Against five measured pairs of substitutional metals in Cu and Ag, r²SCAN's mean error is 0.03 eV (29%), and it missed our mark on their differences, so close members may be out of order. It binds six measured pairs with interstitial guests in Nb and Ta 8 to 80% too weakly, which met our mark for two interstitials, and missed it for an interstitial with a substitutional guest. Compounds haven't been checked. In three tests in Al and Cu, a larger cell moved r²SCAN's values by 0.001 to 0.08 eV (2 to 60%)."}, {"for": ["fcc-Co, with Mn (in place of Co) and H (between the sites)"], "about": "Plane-wave PAW DFT in VASP 6.6.1, at 0 K and with no zero-point energy, in one periodic supercell of the ideal crystal. The learned potential PET-MAD proposed starts, and r²SCAN relaxed them. PBEsol and RPBE are single points on those structures, scaled to each one's own volume, and might themselves prefer others. All three share r²SCAN's corrections for a denser k-mesh and for elastic images. Against five measured pairs of substitutional metals in Cu and Ag, r²SCAN's mean error is 0.03 eV (29%), and it missed our mark on their differences, so close members may be out of order. It binds six measured pairs with interstitial guests in Nb and Ta 8 to 80% too weakly, which met our mark for two interstitials, and missed it for an interstitial with a substitutional guest. Compounds haven't been checked. In three tests in Al and Cu, a larger cell moved r²SCAN's values by 0.001 to 0.08 eV (2 to 60%). r²SCAN overstates cobalt's moment, which may shift these energies. In this host it often binds close pairs with C or N far more strongly than the other two methods, by enough to change the sign."}], "members": [{"member": "Al, with Mn (in place of Al) and H (between the sites)", "note": "r²SCAN's are 1.73 Å apart. Its own record lists doubts.", "r²SCAN": 0.1, "PBEsol": 0.143, "RPBE": 0.096}, {"member": "Cu, with Mn (in place of Cu) and H (between the sites)", "note": "r²SCAN's are 1.93 Å apart.", "r²SCAN": 0.013, "PBEsol": 0.05, "RPBE": 0.044}, {"member": "CuAl₂, with Mn (in place of Cu) and H (between the sites)", "note": "r²SCAN's are 1.60 Å apart. Its own record lists doubts.", "r²SCAN": -0.007, "PBEsol": 0.327, "RPBE": 0.1}, {"member": "Ir, with Mn (in place of Ir) and H (between the sites)", "note": "r²SCAN's are 1.76 Å apart.", "r²SCAN": 0.116, "PBEsol": -0.015, "RPBE": 0.054}, {"member": "Mo, with Mn (in place of Mo) and H (between the sites)", "note": "r²SCAN's are 1.75 Å apart. Its own record lists doubts.", "r²SCAN": 0.276, "PBEsol": 0.298, "RPBE": 0.264}, {"member": "Ru, with Mn (in place of Ru) and H (between the sites)", "note": "r²SCAN's are 1.91 Å apart. Its own record lists doubts.", "r²SCAN": 0.094, "PBEsol": 0.113, "RPBE": 0.092}, {"member": "fcc-Co, with Mn (in place of Co) and H (between the sites)", "note": "r²SCAN's are 1.84 Å apart. Its own record lists doubts.", "r²SCAN": 0.095, "PBEsol": 0.064, "RPBE": 0.063}], "agreement": {"margin": 0.02, "all methods": {"on_each_member's_sign": {"agree": 4, "disagree": 0, "too_close_to_tell": 3}, "on_each_pair's_order": {"agree": 7, "disagree": 8, "too_close_to_tell": 6}}, "PBEsol against r²SCAN": {"on_each_member's_sign": {"agree": 4, "disagree": 0, "too_close_to_tell": 3}, "on_each_pair's_order": {"agree": 7, "disagree": 8, "too_close_to_tell": 6}, "mean_difference": 0.0419, "mean_absolute_difference_as_percent_of_the_mean_size": 88.0, "mean_absolute_difference_in_changes_between_members_as_percent_of_their_mean_size": 147.1}, "RPBE against r²SCAN": {"on_each_member's_sign": {"agree": 5, "disagree": 0, "too_close_to_tell": 2}, "on_each_pair's_order": {"agree": 8, "disagree": 3, "too_close_to_tell": 10}, "mean_difference": 0.00371, "mean_absolute_difference_as_percent_of_the_mean_size": 35.7, "mean_absolute_difference_in_changes_between_members_as_percent_of_their_mean_size": 60.6}}}]}